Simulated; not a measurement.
{"formula": "RbKGeBr4", "space_group": "I4mm", "property": "effective masses", "method": {"name": "r²SCAN+rVV10 without spin–orbit coupling or phonons, as the bare bands' conductivity masses, averaged over each edge's carriers at 300 K", "program": "The DFT code and BoltzTraP2 26.3.1", "known_error": "In our tests against HSE06 with spin–orbit coupling, r²SCAN's mean masses were 8% off for the electrons of 12 semiconductors and 13% off for the holes of nine, which were mostly too light."}, "notes": ["A carrier's mass is the harmonic mean over directions.", "The distance to the next band is the least at one k-point, among the states within 0.1 eV of the edge.", "Values are capped at 50 mₑ. A heavier mass is only rough, and the interpolation's noise can make it far too light.", "Coordinates of k are in the reciprocal axes of the conventional cell.", "The remaining notes are on the crystal's structure and ground state.", "The gap of a halide in r²SCAN+rVV10 is typically 25 to 35% too narrow, by our tests."], "structure": {"cell": {"a": 5.393, "c": 16.802}, "sites": [["Rb", "2a", 0, 0, 0], ["K", "2a", 0, 0, 0.2775], ["Ge", "2a", 0, 0, 0.6407], ["Br", "2a", 0, 0, 0.4701], ["Br", "2a", 0, 0, 0.8025], ["Br", "4b", 0, 0.5, 0.1418]], "relaxed_in": "r²SCAN+rVV10", "starting_structure": "a calculated one from the Alexandria database"}, "values": {"electron_mass_mₑ": 0.24, "electron_masses_by_direction_mₑ": {"in the ab plane": 0.16, "along c": 9.0}, "electron_density_of_states_mass_mₑ": 0.87, "effective_density_of_conduction_states_at_300_K_per_cm3": 2e+19, "conduction_bottom_at": "zone-boundary point k = (0.5, 0.5, 0)", "distance_to_the_next_conduction_band_eV": 0.0, "hole_mass_mₑ": 0.15, "hole_masses_by_direction_mₑ": {"in the ab plane": 0.097, "along c": "over 50"}, "hole_density_of_states_mass_mₑ": 0.59, "effective_density_of_valence_states_at_300_K_per_cm3": 1.1e+19, "valence_top_at": "zone-boundary point k = (0.5, 0.5, 0)", "distance_to_the_next_valence_band_eV": 1.92}, "ground_state": {"method": "r²SCAN+rVV10", "program": "dft", "energy_above_hull_meV_per_atom": 46, "magnetic_order": "none"}, "notes_on_the_results": {"notes": ["Holes, whose edge lies at the zone-boundary point k = (0.5, 0.5, 0): 0.097 mₑ in the ab plane and 2300 along c, with a harmonic mean of 0.15. Their density-of-states mass, with all bands and valleys, is 0.59 mₑ. At the edge's own wavevector, the next band lies 2.01 eV lower. Among the states within 0.1 eV of the edge, that vertical distance falls to about 1.92 eV."]}, "run_times": {"this_property": ["r²SCAN+rVV10 single point with band energies, 2 runs (7 atoms, 36 k-points): 10 s (bands at 1 k-point) and 11 s (bands at 30 k-points) on 4 vCPUs (Intel Xeon).", "r²SCAN+rVV10 single point with band energies, 5 runs (7 atoms, 36 k-points): from 6 s (bands at 320 k-points) to 20 s (bands at 253 k-points) on 16 vCPUs, summing to 59 s.", "BoltzTraP2, band interpolation and Boltzmann transport (7 atoms, 3 bands, 610 irreducible k-points): 14 s on 4 vCPUs (AMD EPYC).", "Together these used 18 vCPU-minutes."]}}